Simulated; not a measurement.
{"formula": "PbFeO(BO3)", "space_group": "Pnma", "property": "relaxed structure and ground state", "method": {"name": "vdW-DF-cx", "program": "VASP 6.6.1", "in_general": "The crystal is relaxed with density functional theory in VASP, a plane-wave PAW code, using vdW-DF-cx, a nonlocal van der Waals functional, with spin. DFT starts from a learned potential's guess (PET-MAD or PET-OMat) where that lies near the starting structure, and from the starting structure too where the guess goes far. A few collinear magnetic orders are tried wherever a moment survives, and the relaxation keeps the starting symmetry unless such an order lowers it. All this is at 0 K, for perfectly ordered crystals, without zero-point energy, spin–orbit coupling or a Hubbard U. VASP gives the energies, forces and stresses, and our own optimiser moves the atoms and the cell, with the stress corrected for the finite cutoff.", "caveats": ["Spin–orbit coupling, which is left out, may narrow or close this gap. In our tests on 186 insulators with lead, pooled over methods from PBE and r²SCAN to hybrids and G₀W₀, it took 0.3 eV off the gap in the median, and up to 1.4.", "This functional's exchange is a GGA's, which makes a magnetic insulator's gap far too narrow, or closes it. In our test rev-vdW-DF2 gave NiCl₂ 1.0 eV, where HSE06 gave 4.2."]}, "notes": ["This functional's exchange is a GGA's, which makes a magnetic insulator's gap far too narrow, or closes it. In our test rev-vdW-DF2 gave NiCl₂ 1.0 eV, where HSE06 gave 4.2."], "values": {"volume_Å3_per_atom": 12.09, "density_g_per_cm3": 6.63, "formation_energy_eV_per_atom": -1.717, "band_gap_eV": 0.3, "least_direct_gap_eV": 0.35, "magnetic_order": "antiferromagnetic", "net_spin_moment_μB_per_formula_unit": 0.0, "largest_atomic_spin_moment_μB": 3.41}, "structure": {"cell": {"a": 6.531, "b": 5.904, "c": 8.778}, "sites": [["Pb", "4c", 0.0159, 0.25, 0.3492], ["Fe", "4a", 0, 0, 0], ["B", "4c", 0.2806, 0.25, 0.7617], ["O", "4c", 0.2061, 0.25, 0.9098], ["O", "4c", 0.3855, 0.25, 0.3993], ["O", "8d", 0.18, 0.5449, 0.1887]], "relaxed_in": "vdW-DF-cx", "starting_structure": "a measured one from the Crystallography Open Database", "before_relaxation": {"space_group": "Pnma", "cell": {"a": 7.009, "b": 5.941, "c": 8.334}, "sites": [["Pb", "4c", 0.0562, 0.25, 0.357], ["Fe", "4a", 0, 0, 0], ["B", "4c", 0.28, 0.25, 0.7657], ["O", "4c", 0.182, 0.25, 0.9106], ["O", "4c", 0.3929, 0.25, 0.3845], ["O", "8d", 0.1697, 0.5494, 0.195]]}}, "measured": ["Measured at an unlisted temperature: a = 7.009 Å, b = 5.941 Å and c = 8.334 Å (Park et al., Chemistry of Materials, 2003; COD 4000265). The relaxed volume is 2.5% smaller. In the measured cell, the relaxed fractional coordinates put every atom within 0.29 Å of its measured place. One Pb atom's 4 nearest O in the measured crystal lie at a mean of 2.36 Å, and in the relaxed one the same atoms lie at a mean of 2.44 Å. Either the calculation or the measurement may be at fault, since published coordinates are often much less sure than the cell."], "notes_on_the_results": {"notes": ["Relaxed PbFeO(BO₃): space group Pnma, 28 atoms in the primitive cell, 12.09 Å³ per atom, 6.63 g/cm³", "Neighbours: Pb has 7 O (4 at 2.34 to 2.48 and 3 at 2.82 to 2.93 Å) [2 more O at 3.51 Å]. Fe has 6 O (2 at 1.88, 2 at 2.05 and 2 at 2.15 Å) [FeO₆ octahedron, uneven bonds, angles 83 to 97°]. B has 3 O at 1.39 Å. O1 has 1 B at 1.39 Å, 2 Fe at 2.15 Å and 1 Pb at 2.93 Å. O2 has 2 Fe at 1.88 Å (104° apart) and 2 Pb at 2.34 and 2.45 Å. O3 has 1 B at 1.39 Å, 1 Fe at 2.05 Å (B–O–Fe 126°) and 2 Pb at 2.48 and 2.82 Å. The shortest Fe–Fe distance is 2.95 Å, Pb–Fe 3.40 Å and Pb–Pb 3.70 Å.", "Formation energy: −1.717 eV per atom, from fcc Pb (space group Fm-3m), ferromagnetic bcc Fe (space group Im-3m), α-rhombohedral B (space group R-3m) and O₂ molecules.", "Magnetism: antiferromagnetic, with no net moment. Spins are opposed in all of the Fe–Fe pairs at 2.95 Å. The spins form alternating (010) layers, 3.0 Å apart. The moments within atomic spheres, whose radii are about 0.4 of each atom's shortest bond and so grow with it, are Fe ±3.41, O3 ±0.05 μB.", "This is the lowest state found from 16 collinear starts. On the structure relaxed from parallel spins, rougher runs with fewer k-points give the states these energies in meV per Fe, by the share of Fe–Fe pairs that are opposed: this order (all at 2.94 Å, none at 5.49 Å and none at 6.59 Å), −180; all at 2.94 Å, half at 5.49 Å and none at 6.59 Å, −169; all at 2.94 Å, half at 5.49 Å and all at 6.59 Å, −169; all at 2.94 Å, all at 5.49 Å and none at 6.59 Å, −156; parallel, 0. With each relaxed and with the full k-points, this state lies 198 meV per Fe below parallel spins. The list leaves out further states, from −105 up. In the list, the state at 0 is a metal.", "Band gap (vdW-DF-cx): 0.30 eV, indirect, from the zone-boundary point k = (0.5, 0.5, 0.5) to Γ. The least direct gap is 0.35 eV, at the zone-boundary point k = (0, 0.5, 0). Spin–orbit coupling, which is left out, may narrow or close this gap. In our tests on 186 insulators with lead, pooled over methods from PBE and r²SCAN to hybrids and G₀W₀, it took 0.3 eV off the gap in the median, and up to 1.4. Here k is in the reciprocal axes of the conventional cell."]}, "run_times": {"this_calculation": ["The learned potential PET-OMat, first guess at the structure, which DFT may not use (28 atoms): 12 s on 4 vCPUs (Intel Xeon).", "VASP, vdW-DF-cx single point, 23 runs: from 2.4 min (28 atoms, 3×3×3 k-mesh, spin-polarised, light settings) to 31 min (56 atoms, 32 k-points, spin-polarised) on 32 vCPUs, summing to 3.9 h.", "The learned potential PET-OMat, finite-difference Hessian to precondition DFT's relaxation, 9 runs: from 7 s (28 atoms) to 18 s (56 atoms) on 4 vCPUs, summing to 1.8 min.", "VASP, vdW-DF-cx relaxation, 9 runs: from 12 min (28 atoms, 36 k-points, spin-polarised, 3 steps) to 62 min (56 atoms, 18 k-points, spin-polarised, 4 steps) on 32 vCPUs, summing to 4.2 h.", "VASP, vdW-DF-cx single point with band energies (28 atoms, 72 k-points, bands at 188 k-points, spin-polarised): 38 min on 32 vCPUs (AMD EPYC).", "Together these used 281 vCPU-hours."]}}